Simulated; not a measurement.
{"formula": "Mn2Zn", "space_group": "Cmcm", "property": "orbital make-up of the electronic states", "method": {"name": "r²SCAN, with Löwdin's projections of the states", "program": "our DFT code", "known_error": "In our tests on 61 crystals, our DFT code and VASP agreed within 0.05 eV on a centre and 1 point on a share nine times in ten, but another choice of orbitals often changes a share by 10 to 60% of itself, and typically moves a centre by 0.1 eV, or by 0.3 for an early metal's d and 0.7 for a metal's p."}, "notes": ["Our DFT code projects the states on free atoms' orbitals, made orthogonal by Löwdin's method, and our own script averages over energy, so counts and shares are approximate.", "A shell's centre is the mean energy of the middle 80% of its filled states, over all its element's atoms, and its marks are the means around their 10% and 90% points. Its count includes its share of the bonds, so a formally empty shell has one too.", "In our tests against measurement (in arXiv:1505.05245 and arXiv:2007.11150), r²SCAN put the d states of Zn and Cd 1.6 to 3.2 eV too high.", "Energies are from the Fermi level, and states are counted down to −12 eV, or −17 for Zn 3d. A shell may have gaps between its marks, so its centre is a mean and needn't be a level. Weight in a distant band can pull a mark far out, and the centre too.", "Densities of states are of both spins, and are converged to about 5%, except beside narrow peaks and in dips. Those at the Fermi level are averaged over about 0.1 eV, so beside a steep edge they take in its tail.", "The rest of the states lies in shells that aren't named, such as most elements' outer s, or in no orbital, as between the atoms. Most metals' empty p shells aren't projected on, so their neighbours' counts and shares take in part of that weight.", "The remaining notes are on the crystal's structure and ground state.", "r²SCAN can give a metal moments that are too large, or that the real one lacks, and can choose the wrong order.", "r²SCAN's large moments on Mn made several metals' volumes over 5% too large in our tests."], "caution": "The crystal's structure or ground state is in some doubt; see the notes after the results.", "values": {"filled_shells": {"Mn 3d": {"electrons_per_atom": 5.7, "centre_eV": -3.36, "lower_mark_eV": -4.6, "upper_mark_eV": -1.4}, "Zn 3d": {"electrons_per_atom": 9.9, "centre_eV": -7.59, "lower_mark_eV": -7.8, "upper_mark_eV": -7.3}}, "states_at_the_fermi_level_per_eV_per_atom": 0.56, "mean_states_per_eV_per_atom_in_ranges_from_the_fermi_level": {"−1.5 to 0 eV": 0.5, "−0.3 to 0 eV": 0.5, "0 to 0.3 eV": 0.51, "0 to 1.5 eV": 1.0}, "shares_at_the_fermi_level_percent": {"Mn 3d": 71, "Zn 3d": 1, "the rest": 28}, "states_at_the_fermi_level_per_eV_per_atom_of_its_element": {"Mn 3d": 0.59, "Zn 3d": 0.015}}, "structure": {"cell": {"a": 3.071, "b": 12.904, "c": 4.326}, "sites": [["Mn", "4c", 0, 0.0785, 0.25], ["Mn", "4c", 0, 0.7444, 0.25], ["Zn", "4c", 0, 0.4104, 0.25]], "relaxed_in": "r²SCAN", "starting_structure": "a calculated one from the Alexandria database"}, "ground_state": {"method": "r²SCAN", "program": "our DFT code", "energy_above_hull_meV_per_atom": 18, "magnetic_order": "antiferromagnetic"}, "notes_on_the_results": {"notes": ["Within 1.5 eV of the Fermi level the density of states, per eV and atom and averaged over about 0.1 eV, is highest (1.35) at +1.35 eV. Within 1.5 eV of the Fermi level it is lowest (0.41) at −0.50 eV.", "The remaining notes are on the crystal's structure and ground state.", "The crystal's relaxation moved far from the starting structure.", "The crystal lies 18 meV per atom above another structure of this formula, one from our own calculations in space group I4/mmm."]}, "run_times": {"this_property": ["Our DFT code, r²SCAN single point with density of states (12 atoms, 288 k-points, 1,575-point k-mesh for the density of states, spin-polarised): 19 s on 16 vCPUs (AMD EPYC)."]}}